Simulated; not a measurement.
{"material": "amorphous Fe₅₆P₁₈Si₁₆Ta₁₀", "nominal_atomic_percent": {"Fe": 56.0, "P": 18.0, "Si": 16.0, "Ta": 10.0}, "how_its_cells_were_made": "The learned potential PET-OMat-S 1.0 cooled 4 melts of about 100 atoms (starting temperature 1900 to 2100 K) at 21 to 23 K/ps, with its pressure corrected to DFT's, to 45% of their starting temperature, and then to 300 K in a few ps. VASP, in r²SCAN at one k-point, with collinear spin from a ferromagnetic start, then relaxed each glass's atoms and volume at 0 K. So fast a quench leaves more disorder than a real glass has, and the composition may really crystallise or unmix.", "cell": "Number 3 of 4. One cell's values scatter about the glass's.", "atoms_in_the_cell": {"Fe": 56, "P": 18, "Si": 16, "Ta": 10}, "structure": {"method": "A learned potential's quench, relaxed in r²SCAN by VASP.", "cubic_cell_side_angstrom": 10.787, "positions_angstrom": {"Fe": [[2.54, 7.81, 4.16], [2.68, 3.63, 8.26], [8.52, 10.44, 4.11], [9.47, 1.89, 5.76], [9.17, 5.3, 0.42], [6.76, 4.51, 0.84], [6.5, 2.83, 2.67], [10.68, 1.8, 3.48], [7.66, 7.82, 4.33], [2.69, 0.21, 6.38], [2.42, 6.27, 8.84], [4.61, 9.51, 4.48], [3.24, 2.98, 5.89], [10.09, 6.4, 8.79], [10.36, 8.62, 7.82], [6.6, 6.73, 10.4], [10.32, 1.62, 9.98], [9.44, 4.37, 7.13], [5.02, 4.79, 6.37], [8.87, 8.91, 2.27], [7.0, 3.87, 7.57], [0.46, 2.76, 7.69], [8.81, 2.75, 1.41], [8.15, 7.74, 6.62], [4.44, 3.34, 1.0], [0.43, 9.99, 9.77], [3.96, 7.11, 7.08], [10.73, 4.37, 2.87], [4.01, 2.49, 3.3], [0.52, 0.66, 1.28], [5.0, 7.46, 3.31], [5.0, 7.96, 1.01], [7.48, 3.31, 5.19], [0.15, 10.59, 5.28], [8.13, 3.31, 9.89], [4.46, 9.71, 10.26], [2.45, 4.4, 1.81], [2.73, 8.0, 0.04], [10.58, 0.36, 7.61], [0.83, 5.64, 4.98], [9.89, 6.63, 2.41], [6.44, 5.4, 3.81], [1.63, 2.87, 10.32], [2.54, 1.8, 1.61], [6.49, 1.88, 8.56], [6.25, 0.87, 4.23], [8.06, 0.93, 10.14], [0.9, 5.83, 0.33], [5.99, 8.79, 8.21], [9.41, 7.76, 0.12], [9.03, 5.7, 4.58], [6.79, 9.79, 5.83], [6.25, 6.45, 7.89], [7.57, 0.56, 1.88], [1.46, 7.23, 6.76], [8.16, 10.28, 8.18]], "P": [[2.97, 4.65, 10.38], [10.11, 6.5, 6.54], [2.57, 5.24, 6.59], [3.28, 8.73, 2.24], [8.38, 1.85, 3.63], [4.05, 0.92, 4.78], [6.05, 10.74, 9.26], [1.73, 9.15, 5.73], [7.11, 1.44, 6.42], [4.72, 2.8, 7.65], [0.76, 7.78, 9.76], [10.12, 3.79, 4.96], [0.34, 2.88, 1.32], [10.5, 10.31, 3.1], [5.38, 3.61, 4.52], [8.38, 4.74, 2.59], [9.1, 9.78, 6.15], [4.49, 9.43, 6.72]], "Si": [[1.79, 1.03, 8.71], [1.44, 6.35, 2.72], [8.86, 2.08, 8.03], [10.5, 4.17, 9.48], [1.87, 3.17, 3.77], [6.37, 2.16, 0.36], [4.52, 7.35, 9.46], [9.47, 10.26, 0.45], [6.55, 9.43, 2.9], [8.01, 5.39, 9.04], [4.88, 5.62, 1.78], [1.12, 1.79, 5.66], [8.11, 7.9, 8.94], [7.36, 5.53, 6.04], [2.43, 10.58, 0.22], [5.66, 7.19, 5.53]], "Ta": [[0.76, 8.64, 1.57], [10.51, 8.11, 4.5], [7.04, 9.32, 0.19], [4.78, 0.31, 1.76], [5.32, 4.51, 9.47], [4.09, 1.57, 9.83], [7.32, 6.97, 1.94], [2.6, 9.19, 8.38], [3.52, 5.34, 4.15], [2.18, 10.64, 3.42]]}}, "density": {"method": "The volume that VASP's r²SCAN gave after the learned potential's quench.", "known_error": "Against 31 measured amorphous metals it was 3% high on average, and its root-mean-square error in a change was 9%.", "g_per_cm3": 7.86}}